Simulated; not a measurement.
{"fragment": "CH3CH2O", "formula": "C2H5O", "covered_by": "(MeCp)*, 3 in the cell, or 1.9 a nm²", "abbreviations": {"MeCp": "methylcyclopentadienyl, C6H7"}, "face": "Ru(0001)", "about": "Part of a network of reactions for the thermal atomic layer deposition of Ru on itself. The slab was cut from the crystal at rev-vdW-DF2's lattice (a = 2.711, c = 4.276 Å), and is 6.4 Å thick, with its lowest 50% of atoms held. In rev-vdW-DF2's tests of this slab with Cl, CO and an adatom, a finer k-mesh than the energies' moved an energy of adsorption by up to 0.01 eV (0.5%), a wider cell (where the site was the same) by 0.01 eV (0.6%), and more held layers by 0.07 eV (3.3%), where the percentages are of those energies' mean size.", "method": "Plane-wave PAW DFT in our DFT code. rev-vdW-DF2 made the structures and vibrations, from starts that learned potentials proposed, and r²SCAN+rVV10, optB88-vdW and RPBE are single points on those structures. optB88-vdW is close kin to rev-vdW-DF2, so their agreement shows little. RPBE has no dispersion, so it binds large fragments too weakly, to the slab and to each other. A star marks what is adsorbed. Energies are electronic, with no zero-point energy unless they say so. PET-MAD ran with D3 dispersion. The slab is Ru100, with its lowest 50 atoms held, in a cell of 1.59 nm² by 25 Å, with a dipole correction. Its k-mesh is 2×2 shifted for structures and 3×3 shifted for energies, which are extrapolated from a Gaussian smearing of 0.2 eV. Each energy had a search for lower electronic states. rev-vdW-DF2's also tested for a magnet, and the other methods have spin only where it found one. In a bond or a structure the slab's atoms are marked (s) and the layer's (l), and z is from the slab's highest atom under the layer alone. Atoms count as bonded within 1.22 times the sum of their covalent radii plus 0.1 Å, and hollows of different stacking aren't told apart. Wavenumbers are with the slab held still, so by the reduced mass the stretch of a bond to one of its atoms is too low, by up to about half where that atom is much the lighter. The layer is held still too, so the stretch of a heavy atom's bond to one of its light atoms can be several times too low. The layer's copies are spectators, and whatever the equation names is added to them. Every structure has that same count, which stay whole on the slab but are arranged anew, and its energy is taken against the layer alone, as its own search arranged it, which needn't be the lowest way. What is added can squeeze the spectators into the rest of a small cell, which can cost more than on a wide face at this coverage. Only a metal atom that is added, bare or in a complex, may bond to spectators, and not if one of its ligands is their like. Any other bond to one counts as another species, and so as another step. Whether such a layer would form, or last at a process's temperature, isn't tested here.", "the_layer_alone_in_rev-vdW-DF2": {"copies_by_their_bonds": {"C to 1 Ru (×5)": 2, "C to 1 Ru (×4); C to 2 Ru": 1}}, "known_errors": ["Against 9 binding energies of H, O and small molecules on Ru, Rh and Ir, derived from measurements, the mean absolute error was 0.33 eV (29% of the mean size) in rev-vdW-DF2, 0.49 (43%) in r²SCAN+rVV10, 0.33 (29%) in optB88-vdW and 0.29 (25%) in RPBE. In rev-vdW-DF2, all of them were too strong. RPBE's error is mostly that of NH₃ and two alkanes, which it binds too weakly or not at all. In rev-vdW-DF2, 7 differences between them of over 0.2 eV (0.61 on average) were 25% off, and 100% had the right sign. So rev-vdW-DF2 missed our pass mark (0.2 eV and 25%, with differences under 50% off and 85% right in sign). Trends between faces are barely tested. No measured case had a halogen, a precursor or a large ligand, or was on Mo or a compound.", "That check is of clean faces. Among spectators only two values were checked, water's binding among O on Ru and CO's barrier to burning among O on Rh (with 0.44 of a layer, against the measured 0.5), and the mean absolute error was 0.18 eV (20% of the mean size) in rev-vdW-DF2, 0.33 (37%) in r²SCAN+rVV10, 0.18 (21%) in optB88-vdW and 0.27 (30%) in RPBE. These are too few for a pass.", "A lower arrangement may exist. A fragment that is no step's reactant has seldom had such a start.", "Of 161 random states and tops on covered faces, a search twice as long from another seed found one lower by over 0.1 eV for 29 (18%), by 1.12 eV at most, and only a higher one for 25. It found one for 1 of the 2 that had none.", "In 14 random cases with no spin in the narrower cells, VASP's r²SCAN+rVV10 gave the saddles' heights over their two ends within 0.008 eV of this program's on average (1.0% of their mean size), and 0.04 eV at worst."], "search": "The learned potential PET-MAD relaxed 73 starts, and then 32 changes to the lowest. Some were set aside, as it broke up (1 start); it bonded to a spectator (1 start). Another learned potential relaxed the lowest again. DFT relaxed 4 of the proposed structures.", "reaction": "2 CH4(g) + H2O(g) → CH3CH2O* + 2.5 H2(g)", "its_energy_eV": {"covered": {"rev-vdW-DF2": 0.81, "r²SCAN+rVV10": 0.85, "optB88-vdW": 0.67, "RPBE": 2.07, "range": "1.40 eV, 127% of their mean size (0.18 eV without RPBE)", "signs": "agree"}, "clean": {"rev-vdW-DF2": 0.7, "r²SCAN+rVV10": 0.72, "optB88-vdW": 0.62, "RPBE": 1.83}}, "rise_from_the_clean_face_eV": {"rev-vdW-DF2": 0.11, "r²SCAN+rVV10": 0.13, "optB88-vdW": 0.05, "RPBE": 0.24, "range": "0.19 eV, 143% of their mean size (0.08 eV without RPBE)", "signs": "agree"}, "in_rev-vdW-DF2": {"bonded": "O to 3 Ru", "bonded_on_the_clean_face": "O to 3 Ru", "bonds_to_the_slab_Å": {"O8–Ru(s)": [2.16, 2.17, 2.31]}, "own_bonds_Å": {"C1–H2": 1.1, "C1–H3": 1.1, "C1–H4": 1.1, "C1–C5": 1.52, "C5–H6": 1.11, "C5–H7": 1.11, "C5–O8": 1.43}, "bader_charge_e": -0.53, "bader_charges_e": {"C1": 0.01, "H2": 0.0, "H3": -0.0, "H4": 0.01, "C5": 0.49, "H6": -0.0, "H7": -0.0, "O8": -1.04}, "work_function_eV": {"the_layer_alone": 3.84, "with_it": 3.67}, "wavenumbers_cm-1": "64 85 103 162 219 302 310 461 789 861 1006 1066 1117 1254 1326 1346 1415 1427 1445 2887 2919 2923 2987 2996", "to_the_nearest_spectators_Å": ["H7–H(l) 2.19", "H6–H(l) 2.38", "H2–H(l) 2.58"], "structure_Å": "C1 0.00 0.00 3.22; H2 -0.09 -1.01 2.79; H3 0.12 -0.08 4.31; H4 0.91 0.47 2.80; C5 -1.23 0.82 2.88; H6 -2.14 0.36 3.31; H7 -1.13 1.84 3.30; O8 -1.43 0.95 1.47; Ru(s) -1.52 -0.53 -0.12; Ru(s) -2.86 1.79 -0.14; Ru(s) -0.19 1.75 -0.10; H(l) -2.31 3.49 2.49; H(l) -3.98 -0.96 2.57; H(l) 0.24 -3.56 2.60"}, "notes": ["Some of the clean face's values are from a cell of another width."], "run_times": ["a search for a fragment's layers with the learned potential PET-MAD (217 atoms): 6,153 s on 16 vCPUs (AMD EPYC).", "anneals by molecular dynamics, and relaxations with a learned potential, and not DFT (139 atoms): 61 s on one shared H100.", "relaxations with a learned potential, and not DFT, 2 runs (139 to 147 atoms): 2 to 3 s each on one shared H100.", "rev-vdW-DF2 relaxation of a slab in our DFT code, 8 runs (139 to 147 atoms): 286 to 1,258 s each on 16 vCPUs (AMD EPYC, Intel Xeon).", "rev-vdW-DF2 single point on a slab in our DFT code, with a search for lower electronic states, 4 runs (139 to 147 atoms): 61 to 3,198 s each on 16 vCPUs (AMD EPYC, Intel Xeon).", "a search for a fragment's poses with the learned potential PET-MAD (108 atoms): 538 s on 16 vCPUs (AMD EPYC).", "a search for a fragment's poses among spectators with the learned potential PET-MAD (147 atoms): 841 s on 16 vCPUs (Intel Xeon).", "r²SCAN+rVV10 single point on a slab in our DFT code, with a search for lower electronic states, 2 runs (139 to 147 atoms): 630 to 901 s each on 16 vCPUs (AMD EPYC, Intel Xeon).", "optB88-vdW single point on a slab in our DFT code, with a search for lower electronic states, 2 runs (139 to 147 atoms): 117 to 129 s each on 16 vCPUs (AMD EPYC).", "RPBE single point on a slab in our DFT code, with a search for lower electronic states, 2 runs (139 to 147 atoms): 124 to 131 s each on 16 vCPUs (AMD EPYC).", "rev-vdW-DF2 force constants of an adsorbate by finite differences in our DFT code, 2 runs (147 atoms): 1,043 to 1,134 s each on 16 vCPUs (AMD EPYC)."]}